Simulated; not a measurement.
{"material": "amorphous Si₅₅La₃₅Al₁₀ oxynitride with 34% N", "family": "silicate glasses and oxynitrides", "design": {"base": "Si", "second": "La", "second_percent": 35, "third": "Al", "third_percent": 10, "fourth": null, "fourth_percent": 0, "nitrogen": 34}, "nominal_atomic_percent": {"Al": 3.97, "La": 13.9, "N": 20.49, "O": 39.78, "Si": 21.85}, "method": "One cell of this glass, which learned potentials quenched from the melt and DFT then relaxed. One cell's values scatter about the glass's. Springs kept the hot anions from pairing. So fast a quench leaves more disorder than a real glass has, and the composition may really crystallise or unmix. VASP then calculated the cells in r²SCAN+rVV10 at one k-point, without spin. A cell counts as relaxed if no force is over 0.15 eV/Å. A learned potential proposes how the ions follow a strain or a field, and directions in which it slides are pinned. That can leave one cell's modulus a fifth too high. The moduli are Voigt's averages, an upper bound. Neighbours are counted within 1.32 times the cation's usual distance to its three nearest anions, and their means are over the cations. The mean bond length averages each kind of bond's median. The formation energy is from the elements' crystals and molecules, whose runs had their own cutoff and k-meshes, with no correction. The electrons' responses are plain r²SCAN's. The spectrum is of independent electrons on a finer mesh, with the empty bands raised by HSE06's shift. Tauc's line is fitted where α is 30,000 to 200,000 per cm, and no gap is given where it ends well below the cells' lowest transitions. The index is at 633 nm, from ε∞ in a finite field, with that spectrum's dispersion.", "check_against_measurements": {"summary": "Against measurements on dense films and bulk glasses of oxides and oxynitrides, this method's mean error, and its root-mean-square error in a change, were: density 1% low and 5% (45 cases); Young's modulus 18% low and 21% (29 cases); index 1% high and 3% (34 cases); dielectric constant κ 3% low and 37% (76 cases); Tauc gap 13% low and 23% (31 cases, and 1 with no value). Over amorphous materials of all sorts, they were 1% high and 2% for 50 bond lengths, and 1% high and 13% for 53 coordination numbers. No formation energy or thermal conductivity was compared.", "properties": {"density": {"bar": "met", "least_change_taken_as_resolved": "12%"}, "Young's modulus": {"bar": "missed, with an error in a change of 21% (23% among films), against a bar of 11% and 64% for predicting no change", "least_change_taken_as_resolved": "26%"}, "refractive index": {"bar": "missed, with an error in a change of 4.1% among films, against a bar of 3.5% and 19% for predicting no change", "least_change_taken_as_resolved": "7%"}, "dielectric constant κ": {"bar": "missed, with an error in a change of 37% (45% among films), against a bar of 15% and 90% for predicting no change", "least_change_taken_as_resolved": "45%"}, "Tauc gap": {"bar": "missed, with an error in a change of 23%, against a bar of 9% and 39% for predicting no change", "least_change_taken_as_resolved": "26%"}, "mean bond length": {"bar": "missed, with an error in a change of 2.7% among films, against a bar of 2% and 22% for predicting no change", "least_change_taken_as_resolved": "4%"}, "mean coordination number": {"bar": "missed, with an error in a change of 13% (15% among films), against a bar of 10% and 69% for predicting no change", "least_change_taken_as_resolved": "17%"}}}, "atoms_in_the_cell": {"Al": 3, "La": 14, "N": 21, "O": 40, "Si": 23}, "density_g_per_cm3": 4.075, "youngs_modulus_gpa": 87.575, "mean_coordination": 5.025, "mean_bond_length_angstrom": 2.121, "formation_energy_ev_per_atom": -2.602, "bulk_modulus_gpa": 74.866, "shear_modulus_gpa": 33.553, "failures": [], "structure_from_the_learned_potential": {"cubic_cell_side_angstrom": 11.379, "positions_angstrom": {"Al": [[10.812, 0.775, 10.033], [5.272, 11.369, 8.807], [6.822, 1.292, 2.953]], "La": [[6.598, 2.454, 5.997], [1.116, 5.759, 10.247], [2.03, 9.742, 10.017], [10.557, 2.708, 6.718], [1.501, 5.773, 5.92], [0.44, 9.36, 3.361], [1.935, 0.918, 1.339], [4.221, 8.72, 1.931], [7.145, 6.68, 0.256], [4.443, 4.077, 2.169], [8.435, 4.25, 2.96], [8.104, 8.486, 3.177], [7.71, 10.348, 10.909], [6.722, 8.245, 7.54]], "N": [[8.245, 3.292, 7.804], [9.657, 9.868, 4.819], [1.241, 0.684, 10.079], [5.439, 3.701, 9.908], [10.734, 3.124, 2.895], [4.091, 2.161, 0.524], [3.296, 4.713, 11.308], [4.827, 6.464, 1.405], [2.928, 2.784, 9.27], [8.861, 7.243, 5.211], [11.14, 0.29, 2.431], [1.346, 1.879, 7.366], [4.312, 10.241, 5.653], [5.563, 0.899, 7.263], [8.82, 6.113, 7.668], [0.747, 9.543, 8.049], [3.112, 1.008, 5.437], [8.126, 4.544, 10.02], [9.49, 8.763, 7.514], [3.234, 3.693, 6.368], [3.35, 11.368, 8.334]], "O": [[2.013, 7.582, 2.652], [5.693, 0.493, 10.407], [1.099, 3.046, 4.966], [6.729, 4.018, 0.954], [10.802, 7.074, 9.432], [0.553, 5.822, 1.001], [8.191, 7.872, 9.64], [10.004, 10.671, 9.412], [6.263, 0.302, 4.279], [10.5, 1.135, 4.751], [2.2, 2.964, 2.59], [6.662, 8.843, 0.836], [8.349, 1.017, 5.9], [8.019, 6.369, 2.292], [5.74, 9.185, 3.562], [6.157, 9.838, 8.939], [0.078, 8.075, 5.792], [2.726, 10.625, 3.199], [0.559, 10.07, 0.622], [10.865, 7.306, 2.964], [2.417, 7.717, 6.797], [6.325, 5.42, 7.988], [1.245, 4.681, 8.024], [6.153, 0.557, 1.5], [8.593, 1.539, 2.867], [2.861, 7.428, 10.931], [1.156, 5.206, 3.482], [1.657, 9.99, 5.444], [10.362, 11.322, 6.977], [10.192, 2.293, 9.332], [10.618, 5.077, 5.922], [6.282, 2.926, 3.437], [9.897, 0.558, 0.125], [7.727, 2.149, 10.475], [3.792, 10.85, 0.551], [6.948, 9.533, 5.781], [5.169, 6.438, 10.093], [9.352, 9.739, 1.427], [3.663, 5.232, 8.433], [8.144, 4.603, 5.306]], "Si": [[9.127, 5.755, 5.937], [3.873, 3.258, 10.612], [2.938, 10.816, 4.786], [2.247, 2.362, 5.987], [9.548, 0.015, 5.541], [9.448, 7.415, 8.674], [0.779, 6.502, 2.426], [4.928, 0.678, 0.431], [7.881, 4.879, 8.318], [10.53, 10.07, 8.016], [4.104, 0.284, 6.73], [6.885, 3.552, 10.812], [0.902, 3.554, 3.371], [5.127, 5.156, 9.069], [1.327, 8.866, 6.64], [5.833, 10.212, 4.842], [2.165, 1.279, 8.759], [9.799, 8.482, 5.813], [8.709, 2.917, 9.394], [10.53, 10.81, 1.108], [3.97, 6.28, 11.356], [10.228, 1.517, 3.142], [2.719, 3.914, 7.971]]}}, "structure_relaxed_by_dft": {"cubic_cell_side_angstrom": 11.368, "positions_angstrom": {"Al": [[10.8, 0.774, 10.02], [5.261, 11.339, 8.803], [6.819, 1.269, 2.953]], "La": [[6.579, 2.444, 5.989], [1.09, 5.727, 10.259], [2.019, 9.716, 10.017], [10.529, 2.7, 6.7], [1.473, 5.77, 5.923], [0.448, 9.38, 3.356], [1.928, 0.93, 1.308], [4.242, 8.723, 1.923], [7.145, 6.651, 0.252], [4.439, 4.08, 2.174], [8.402, 4.224, 2.958], [8.122, 8.47, 3.154], [7.703, 10.326, 10.888], [6.743, 8.22, 7.532]], "N": [[8.25, 3.293, 7.786], [9.656, 9.862, 4.811], [1.246, 0.697, 10.085], [5.441, 3.703, 9.91], [10.696, 3.131, 2.897], [4.089, 2.15, 0.521], [3.292, 4.708, 11.293], [4.822, 6.448, 1.42], [2.938, 2.776, 9.25], [8.854, 7.24, 5.201], [11.137, 0.302, 2.417], [1.336, 1.875, 7.357], [4.308, 10.232, 5.639], [5.556, 0.887, 7.26], [8.807, 6.12, 7.661], [0.761, 9.535, 8.033], [3.112, 1.021, 5.433], [8.129, 4.528, 10.011], [9.5, 8.749, 7.508], [3.209, 3.705, 6.359], [3.344, 11.359, 8.333]], "O": [[2.001, 7.582, 2.643], [5.699, 0.486, 10.392], [1.08, 3.061, 4.961], [6.747, 3.991, 0.962], [10.819, 7.07, 9.412], [0.508, 5.811, 1.018], [8.21, 7.857, 9.656], [10.005, 10.647, 9.415], [6.259, 0.292, 4.283], [10.509, 1.125, 4.742], [2.166, 2.974, 2.576], [6.676, 8.815, 0.848], [8.358, 1.047, 5.888], [8.022, 6.341, 2.285], [5.744, 9.154, 3.574], [6.147, 9.807, 8.938], [0.089, 8.07, 5.77], [2.727, 10.632, 3.182], [0.557, 10.063, 0.617], [10.831, 7.356, 2.943], [2.434, 7.712, 6.746], [6.322, 5.421, 7.986], [1.232, 4.674, 8.036], [6.147, 0.542, 1.504], [8.583, 1.508, 2.869], [2.858, 7.432, 10.93], [1.119, 5.224, 3.493], [1.657, 9.997, 5.431], [10.344, 11.32, 6.984], [10.193, 2.291, 9.313], [10.594, 5.062, 5.915], [6.28, 2.904, 3.445], [9.878, 0.571, 0.121], [7.732, 2.125, 10.463], [3.795, 10.828, 0.537], [6.953, 9.534, 5.796], [5.157, 6.439, 10.095], [9.342, 9.739, 1.425], [3.665, 5.23, 8.431], [8.113, 4.603, 5.302]], "Si": [[9.107, 5.756, 5.927], [3.869, 3.252, 10.601], [2.945, 10.821, 4.774], [2.232, 2.368, 5.98], [9.544, 0.017, 5.537], [9.454, 7.408, 8.663], [0.754, 6.518, 2.43], [4.93, 0.675, 0.426], [7.882, 4.877, 8.311], [10.533, 10.057, 8.011], [4.097, 0.277, 6.726], [6.886, 3.534, 10.803], [0.874, 3.569, 3.369], [5.126, 5.154, 9.072], [1.337, 8.867, 6.62], [5.83, 10.19, 4.848], [2.161, 1.278, 8.75], [9.794, 8.475, 5.802], [8.703, 2.905, 9.377], [10.518, 10.811, 1.101], [3.958, 6.274, 11.36], [10.217, 1.519, 3.14], [2.717, 3.916, 7.967]]}}, "run_times": ["melt and quench on the learned potential PET-MAD-S 1.6 (with VASP's single points, to correct its pressure), 6 runs (98 to 101 atoms): 6,714 to 7,784 s each on 4 vCPUs (AMD EPYC).", "r²SCAN+rVV10 relaxation in VASP, 6 runs (98 to 101 atoms): 609 to 1,370 s each on 16 vCPUs (AMD EPYC).", "r²SCAN response to a field in VASP, 4 runs (98 to 101 atoms): 1,846 to 5,450 s each on 16 vCPUs (AMD EPYC).", "r²SCAN+rVV10 force constants in VASP, 4 runs (98 to 101 atoms): 630 to 1,863 s each on 16 vCPUs (AMD EPYC, Intel Xeon).", "r²SCAN+rVV10 elastic constants in VASP, 6 runs (98 to 101 atoms): 1,022 to 2,632 s each on 16 vCPUs (AMD EPYC, Intel Xeon).", "HSE06 levels in VASP, 4 runs (98 to 101 atoms): 171 to 1,040 s each on 16 vCPUs (AMD EPYC).", "r²SCAN optical spectrum in VASP, 4 runs (98 to 101 atoms): 939 to 1,071 s each on 16 vCPUs (AMD EPYC, Intel Xeon)."]}